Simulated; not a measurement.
{"formula": "LaZnBiO", "space_group": "P4/nmm", "property": "effective masses", "method": {"name": "r²SCAN without spin–orbit coupling or phonons, as the bare bands' conductivity masses, averaged over each edge's carriers at 300 K", "program": "The DFT code and BoltzTraP2 26.3.1", "known_error": "In our tests on two lead chalcogenides, of whose gaps spin–orbit coupling takes much, masses without it were about four times the measured ones or more."}, "notes": ["A carrier's mass is the harmonic mean over directions.", "The distance to the next band is the least at one k-point, among the states within 0.1 eV of the edge.", "The remaining notes are on the crystal's structure and ground state.", "Without spin–orbit coupling, the gap in r²SCAN of a compound of Pb, Bi or Po can be far wider than the real one, as it is in PbTe and Bi₂Te₃.", "With spin–orbit coupling a gap in r²SCAN is usually too narrow, so it needn't be nearer the real one than the gap without."], "caution": "Some of these results are doubtful; see the notes after them.", "values": {"electron_mass_mₑ": 0.19, "electron_masses_by_direction_mₑ": {"in the ab plane": 0.13, "along c": 2.8}, "electron_density_of_states_mass_mₑ": 0.33, "effective_density_of_conduction_states_at_300_K_per_cm3": 4.7e+18, "conduction_bottom_at": "Γ", "distance_to_the_next_conduction_band_eV": 1.04, "hole_mass_mₑ": 0.29, "hole_masses_by_direction_mₑ": {"in the ab plane": 0.21, "along c": 1.6}, "hole_density_of_states_mass_mₑ": 1.7, "effective_density_of_valence_states_at_300_K_per_cm3": 5.5e+19, "valence_top_at": "Γ", "distance_to_the_next_valence_band_eV": 0.0}, "structure": {"origin_choice": 2, "cell": {"a": 4.274, "c": 9.781}, "sites": [["La", "2c", 0.25, 0.25, 0.3839], ["Zn", "2a", 0.75, 0.25, 0], ["Bi", "2c", 0.25, 0.25, 0.8168], ["O", "2b", 0.75, 0.25, 0.5]], "relaxed_in": "r²SCAN", "starting_structure": "a calculated one from the Alexandria database"}, "ground_state": {"method": "r²SCAN", "program": "dft", "energy_above_hull_meV_per_atom": 7, "magnetic_order": "none"}, "notes_on_the_results": {"notes": ["Spin–orbit coupling, which is left out, takes much of HSE06's gap, so the real masses may be far from these, and even several times lighter.", "Two bands meet at the valence top.", "With spin–orbit coupling HSE06 leaves little or no gap, so the real crystal may be a semimetal without these band edges."]}, "run_times": {"this_property": ["r²SCAN single point with band energies, 3 runs (8 atoms, 128 k-points): from 10 s (bands at 40 k-points) to 17 s (bands at 111 k-points) on 4 vCPUs (AMD EPYC), summing to 38 s.", "r²SCAN single point with band energies, 4 runs (8 atoms, 128 k-points): from 10 s (bands at 251 k-points) to 11 s (bands at 320 k-points) on 16 vCPUs (AMD EPYC), summing to 43 s.", "BoltzTraP2, band interpolation and Boltzmann transport (8 atoms, 3 bands, 626 irreducible k-points): 16 s on 4 vCPUs (AMD EPYC).", "Together these used 15 vCPU-minutes."]}}